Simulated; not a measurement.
{"formula": "Ag12TeO7", "space_group": "R-3", "property": "orbital make-up of the electronic states", "method": {"name": "r²SCAN, with Löwdin's projections of the states", "program": "our DFT code", "known_error": "In our tests on 61 crystals, our DFT code and VASP agreed within 0.05 eV on a centre and 1 point on a share nine times in ten, but another choice of orbitals often changes a share by 10 to 60% of itself, and typically moves a centre by 0.1 eV, or by 0.3 for an early metal's d and 0.7 for a metal's p."}, "notes": ["Our DFT code projects the states on free atoms' orbitals, made orthogonal by Löwdin's method, and our own script averages over energy, so counts and shares are approximate.", "A shell's centre is the mean energy of the middle 80% of its filled states, over all its element's atoms, and its marks are the means around their 10% and 90% points. Its count includes its share of the bonds, so a formally empty shell has one too.", "What a shell has below the lowest energy that is counted, as in the 2s bands of N, O and F, is left out, so its count can be short.", "Energies are from the Fermi level, and states are counted down to −12 eV, or −17 for Te 5s. A shell may have gaps between its marks, so its centre is a mean and needn't be a level. Weight in a distant band can pull a mark far out, and the centre too.", "Densities of states are of both spins, and are converged to about 5%, except beside narrow peaks and in dips. Those at the Fermi level are averaged over about 0.1 eV, so beside a steep edge they take in its tail.", "These states are calculated without spin–orbit coupling, which would split Te 5p."], "caution": "Some of these results are doubtful; see the notes after them.", "structure": {"cell": {"a": 11.413, "c": 7.824}, "sites": [["Ag", "18f", 0.0142, 0.4059, 0.6908], ["Ag", "18f", 0.072, 0.8735, 0.3549], ["Te", "3a", 0, 0, 0], ["O", "3b", 0, 0, 0.5], ["O", "18f", 0.0711, 0.9087, 0.8593]], "relaxed_in": "r²SCAN", "starting_structure": "a calculated one from the Alexandria database"}, "values": {"filled_shells": {"Ag 4d": {"electrons_per_atom": 9.8, "centre_eV": -3.54, "lower_mark_eV": -5.0, "upper_mark_eV": -2.1}, "Te 5s": {"electrons_per_atom": 0.7, "centre_eV": -10.48, "lower_mark_eV": -10.6, "upper_mark_eV": -8.6}, "Te 5p": {"electrons_per_atom": 1.3, "centre_eV": -6.4, "lower_mark_eV": -6.9, "upper_mark_eV": -2.9}, "O 2p": {"electrons_per_atom": 5.1, "centre_eV": -3.64, "lower_mark_eV": -6.5, "upper_mark_eV": -0.9}}, "states_at_the_fermi_level_per_eV_per_atom": 0.22, "mean_states_per_eV_per_atom_in_ranges_from_the_fermi_level": {"−1.5 to 0 eV": 0.51, "−0.3 to 0 eV": 0.18, "0 to 0.3 eV": 0.26, "0 to 1.5 eV": 0.11}, "shares_at_the_fermi_level_percent": {"O 2p": 30, "Ag 4d": 21, "Te 5p": 1, "the rest": 48}, "states_at_the_fermi_level_per_eV_per_atom_of_its_element": {"Ag 4d": 0.078, "Te 5s": 0.003, "Te 5p": 0.028, "O 2p": 0.19}}, "ground_state": {"method": "r²SCAN", "program": "our DFT code", "energy_above_hull_meV_per_atom": 61, "magnetic_order": "none"}, "notes_on_the_results": {"notes": ["Within 1.5 eV of the Fermi level the density of states, per eV and atom and averaged over about 0.1 eV, is highest (1.05) at −0.95 eV. It stays above half of that from −1.38 to −0.78 eV. Within 1.5 eV of the Fermi level it is lowest (0.019) at +0.60 eV.", "The rest of the states lies in shells that aren't named, such as most elements' outer s, or in no orbital, as between the atoms. At the Fermi level it is so large that the named shells are a poor description. Most metals' empty p shells aren't projected on, so their neighbours' counts and shares take in part of that weight."]}, "run_times": {"this_property": ["Our DFT code, r²SCAN single point with density of states (20 atoms, 6×6×6 k-mesh, 11×11×11 k-mesh for the density of states): 2.0 min on 16 vCPUs (Intel Xeon)."]}}